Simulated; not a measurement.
{"formula": "CuHg2BS4", "space_group": "I-4", "property": "point defect", "of": {"defect": "B vacancy"}, "method": {"name": "HSE06 supercell at one k-point, with the atoms held where r²SCAN left them after a search in PBEsol, and corrected for its size", "program": "VASP 6.6.1, with our DFT code for the band gap and the permittivities, our DFT code for the step to the valence-band top, and pydefect 0.10.1 for the correction", "known_error": "This sort of defect wasn't checked systematically, but donors' levels deeper than 0.1 eV were 0.3 eV from measured ones on average, and anion vacancies' 0.5 eV. Any check of this hybrid's levels against measurement, here or in the notes, used r²SCAN's step from the supercell's highest filled level to the valence-band top. None was repeated with the hybrid's own step, which is used here. That step is calculated in our DFT code, and is taken to be the same in VASP."}, "notes": ["Charges from +3 to −3 were calculated, in a supercell of 48 atoms whose images lie 10.1 Å apart. There, at one mean-value k-point, away from Γ, VASP relaxed 38 defect structures with PBEsol, and then, with r²SCAN, the best at each charge that the defect held. A relaxation stops, often at its first step in the second functional, once it is predicted to gain under 4 meV more in the first or 8 meV in the second, and that gain is counted. One that runs out of steps may have up to 50 meV left. The size correction (after Kumagai and Oba) uses a static permittivity of 17.2 to 19.8 by axis, from our DFT code's perturbation theory with r²SCAN. That functional gives this crystal a direct gap of only 0.44 eV, so the permittivity is a rough one, from a coarse k-mesh that avoids the points of high symmetry.", "Only the nearest neighbours are listed, so longer bonds may be left out.", "The remaining notes are on the crystal's structure and ground state.", "r²SCAN puts Cu's and Ag's filled d levels too high, so such a compound's gap is typically 0.6 to 1.1 eV too narrow, and can close."], "caution": "Some of these results are doubtful; see the notes after them.", "structure": {"cell": {"a": 5.493, "c": 10.195}, "sites": [["Cu", "2a", 0, 0, 0], ["Hg", "2b", 0, 0, 0.5], ["Hg", "2c", 0, 0.5, 0.25], ["B", "2d", 0, 0.5, 0.75], ["S", "8g", 0.1786, 0.2794, 0.8638]], "relaxed_in": "r²SCAN", "starting_structure": "a calculated one from the Alexandria database"}, "values": {"host_band_gap_eV": 1.25, "stable_charges": [3, 1, -1, -3], "further_charges_may_be_stable": true, "transition_levels": [{"charges": "+3/+1", "above_valence_band_eV": 0.07, "below_conduction_band_eV": 1.19}, {"charges": "+1/-1", "above_valence_band_eV": 0.54, "below_conduction_band_eV": 0.72}, {"charges": "-1/-3", "above_valence_band_eV": 0.89, "below_conduction_band_eV": 0.36}]}, "ground_state": {"method": "r²SCAN", "program": "our DFT code", "energy_above_hull_meV_per_atom": 34, "magnetic_order": "none"}, "notes_on_the_results": {"notes": ["VASP then ran HSE06 on seven of the defect's structures and on the perfect cell, with the atoms held. Those are the states that were stable in r²SCAN or might become so, and the hybrid hasn't tested any other charge. The valence-band top is the perfect cell's highest level, moved by HSE06's own step from its k-point to the true top, and the gap of 1.3 eV is HSE06's by our DFT code. These values leave out spin–orbit coupling, which hardly changes the ground state's gap. The step from the perfect cell's highest filled level to the valence-band top is 0.19 eV, by two HSE06 runs in our DFT code on r²SCAN's structures: the perfect supercell at its one k-point, and the crystal's own cell on a k-mesh. Having only one k-point shifts that level, usually downwards through the exact exchange, and counting the step from it cancels that error.", "A hybrid can put a charge's structures and spins in another order than r²SCAN does, and tends to favour bonds between anions. So any other one that r²SCAN had relaxed was to be repeated too, if by r²SCAN's differences of energy it would come within 0.2 eV of being stable in HSE06, or within 0.8 eV where it has more such bonds than r²SCAN's choice. That added two runs, at a charge of +1 and −1, but none of them changes the stable states.", "As the Fermi level rises through the gap, the defect's charge goes from +3 to +1, then −1, then −3. (+3/+1) lies 0.07 eV above the valence-band top and 1.19 eV below the conduction-band bottom. It takes more than one electron at once, but there the charge +2 lies 0.04 eV higher, so near that a negative U isn't shown. (+1/−1) lies 0.54 eV above the valence-band top and 0.72 eV below the conduction-band bottom. It takes more than one electron at once (negative U), and there the charge 0 lies 0.12 eV higher. (−1/−3) lies 0.89 eV above the valence-band top and 0.36 eV below the conduction-band bottom. It takes more than one electron at once, but there the charge −2 lies 0.07 eV higher, so near that a negative U isn't shown.", "At a charge of −3, its 4 nearest S (at first 1.94 Å away) move about 0.1 Å outwards. At a charge of −1, its 4 nearest S (at first 1.94 Å away) move by up to 0.2 Å outwards and 0.2 Å inwards, and two S have formed a bond of 2.15 Å. At a charge of +1, its 4 nearest S (at first 1.94 Å away) move about 0.15 Å inwards, and 4 atoms have between them formed 2 S–S bonds of 2.13 Å. At a charge of +3, one S atom nearby moves 2.0 Å, into the empty site, and then has 2 S at 2.05 to 2.08 Å, and 4 atoms have between them formed 3 S–S bonds of 2.05 to 2.08 Å.", "At a charge of −1 or above, the vacancy's holes can bond the anions around it in many ways. So further starting structures brought those anions together, or moved one towards the empty site. The most promising new structures, if any, were also relaxed in r²SCAN, and count where it finds them clearly lower. A still lower one isn't ruled out. That near the valence-band top, and at so high a charge, (+3/+1) may not lie in the gap at all, given the error of the correction for the cell's size."]}, "run_times": {"this_property": ["Our DFT code, HSE06 single point with band energies (8 atoms, 5×5×5 k-mesh, bands at 2 k-points): 1.9 min on 16 vCPUs (Intel Xeon).", "Our DFT code, r²SCAN single point with band energies (8 atoms, 128 k-points, bands at 4 k-points): 4 s on 4 vCPUs (AMD EPYC 9R45).", "Our DFT code, r²SCAN DFPT permittivity and Born charges with their ground state (8 atoms, 4×4×4 k-mesh): 3.5 min on 4 vCPUs (AMD EPYC 9R14).", "Our DFT code, r²SCAN DFPT Γ-point phonons with their ground state (8 atoms, 4×4×4 k-mesh): 15 min on 4 vCPUs (AMD EPYC 9R45).", "pydefect, finite-size charge corrections, 52 runs: 2 to 3 s each on 4 vCPUs, summing to 1.9 min.", "Our DFT code, HSE06 single point of the perfect supercell for the step to the valence-band top (48 atoms, 1 k-point): 22 s on 16 vCPUs (Intel Xeon).", "Our DFT code, HSE06 single point with band edges for the step to the valence-band top (8 atoms, 125 k-points): 21 s on 16 vCPUs (Intel Xeon).", "Its runs, timed or not, include those on the perfect crystal, and the semilocal search for the defect's structures."]}}